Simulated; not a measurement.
{"formula": "C19H9F6O3P", "space_group": "R-3c", "property": "self-trapping of a carrier as a small polaron", "of": {"carrier": "electron"}, "method": {"name": "r²SCAN+rVV10 supercell at one k-point, searched from several distortions in PBEsol, with the carrier's self-interaction avoided by taking its energy from an orbital of the distorted, neutral cell and its forces from a run with a twentieth of it, and corrected for the cell's size", "program": "VASP 6.6.1, with our DFT code for the permittivities, and pydefect 0.10.1 for the correction", "known_error": "In 34 cases in oxides and halides, of which only three were free holes, it agreed with measurement on whether a carrier traps itself."}, "notes": ["The remaining notes are on the crystal's structure and ground state.", "In a crystal of molecules, the gap in r²SCAN+rVV10 was typically 35 to 45% narrower than by G₀W₀ in our tests."], "caution": "Some of these results are doubtful; see the notes after them.", "values": {"trapping_energy_eV": null}, "structure": {"cell": {"a": 12.756, "c": 16.429}, "sites": [["C", "6a", 0, 0, 0.25], ["C", "18e", 0.1088, 0, 0.25], ["C", "18e", 0.3227, 0, 0.25], ["C", "36f", 0.0067, 0.4513, 0.9122], ["C", "36f", 0.1075, 0.2181, 0.7481], ["H", "18e", 0.4077, 0, 0.25], ["H", "36f", 0.0783, 0.5289, 0.5914], ["P", "6b", 0, 0, 0], ["O", "18e", 0.7828, 0, 0.25], ["F", "36f", 0.0511, 0.1192, 0.057]], "relaxed_in": "r²SCAN+rVV10", "starting_structure": "a measured one from the Crystallography Open Database"}, "ground_state": {"method": "r²SCAN+rVV10", "program": "our DFT code", "energy_above_hull_meV_per_atom": 194, "magnetic_order": "none"}, "notes_on_the_results": {"notes": ["The supercell has 76 atoms, and its images lie 9.2 Å apart. In that cell, at one mean-value k-point, away from Γ, VASP relaxed two starting distortions with PBEsol, in which none bound the electron, and then the likeliest of them with r²SCAN+rVV10. In r²SCAN+rVV10, at that k-point, the undistorted cell's lowest empty orbital is 80% on C and 19% on O, counting only what lies within spheres about the atoms, which would miss much of it if it is s-like. The electron's level is the energy of the lowest empty orbital of the distorted, neutral cell.", "The numbers below aren't settled, and the electron may not be trapped at all, since it is spread over many atoms, and bound only by the correction for the cell's size.", "The electron may trap itself, but gains only 0.06 eV over a free one at the conduction-band bottom, which is within this method's error. Its level lies 0.31 eV below that edge, and the distortion costs 0.25 eV of that. But little of this electron lies on any one atom. Beside defects, such electrons came out up to 1 eV deeper than in HSE06, so it may really be free. In this small cell the electron is on the verge of spreading out, so these numbers are for the lowest-energy structure in which it stayed localised. The true polaron may be a little wider, with a slightly different energy, and its level's depth is less certain than usual.", "23% of its orbital is on one C, with 19% in all on three more C and 12% in all on two O nearby. The first C's 3 bonds to C, of 1.39 Å, hardly change.", "These energies already include pydefect's correction for the cell's small size, mostly for the ions' polarisation beyond it. It lowers the electron's energy by 0.14 eV and deepens its level by 0.29 eV, but those parts depend on the supercell, and only the totals belong to the crystal. The correction uses a high-frequency permittivity of 2.0 to 3.6 by axis, and a static permittivity of 2.9 to 4.7 by axis.", "Hopping barrier: not settled, since hops are searched for in PBEsol, which doesn't hold the electron in this state.", "The remaining notes are on the crystal's structure and ground state.", "Its volume ends 5% smaller than in the measured structure from which it began. The calculation leaves out thermal and zero-point expansion."]}, "run_times": {"this_property": ["Our DFT code, r²SCAN single point, 2 runs (76 atoms): 17 s (54 k-points) and 19 s (3×3×3 k-mesh) on 16 vCPUs (Intel Xeon).", "Our DFT code, r²SCAN single point with band energies, 2 runs (76 atoms, 3×3×3 k-mesh): 21 s (bands at 3 k-points) and 22 s (bands at 24 k-points) on 16 vCPUs (Intel Xeon).", "Our DFT code, r²SCAN DFPT Γ-point phonons, permittivity and Born charges with their ground state (76 atoms, 3×3×3 k-mesh, further k-points of its own for the field's response): 5.1 min on 16 vCPUs (Intel Xeon).", "pydefect, finite-size charge corrections: 4 s on 4 vCPUs (Intel Xeon)."]}}